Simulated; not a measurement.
{"formula": "Mg4VO5", "space_group": "I4/m", "property": "altermagnetism and spin splitting", "method": {"name": "r²SCAN+U (U = 1 eV on V)", "program": "dft", "known_error": "Its classing of a given order agreed with a second analysis for all 137 antiferromagnets in our tests, so it is as sure as the calculated order and structure."}, "notes": ["The remaining notes are on the crystal's structure and ground state.", "In our tests on oxides, the gap in r²SCAN with a U missed measured ones by 0.5 eV on average, and was about as often too wide as too narrow.", "r²SCAN+U can choose the wrong magnetic order, or give one to a crystal that really has none."], "caution": "The crystal's structure or ground state is in some doubt; see the notes after the results.", "values": {"is_altermagnet": false, "largest_spin_moment_within_a_sphere_μB": 2.2}, "structure": {"cell": {"a": 6.692, "c": 4.237}, "sites": [["Mg", "8h", 0.1995, 0.3988, 0], ["V", "2a", 0, 0, 0], ["O", "2b", 0, 0, 0.5], ["O", "8h", 0.1035, 0.6944, 0]], "relaxed_in": "r²SCAN+U (U = 1 eV on V)", "starting_structure": "a calculated one from the Alexandria database"}, "ground_state": {"method": "r²SCAN+U", "program": "dft", "energy_above_hull_meV_per_atom": 12, "magnetic_order": "antiferromagnetic"}, "notes_on_the_results": {"notes": ["In the calculated order, spins are opposed in all of the V–V pairs at 4.24 Å and in half at 5.18 Å. The real crystal's pattern can be another.", "It isn't an altermagnet, since a translation takes one spin's atoms to the other's, which makes the two spins' bands the same at every k-point. None of the orders that were searched is one.", "The remaining notes are on the crystal's structure and ground state.", "The lowest calculated mixture of competing phases rests on the fitted energy of V, with which that metal's compounds are usually off by 0.1 eV for each of its atoms, and seldom by over 0.3. Alloys and other metal-rich compounds of V are left out in r²SCAN+U, and one of them might lower the mixture."]}}